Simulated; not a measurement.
{"series": "Guests at the coincidence interface of Cu(111) with two sheets of 2H-MoS2", "what_changes": "the guest", "about": "These values are gathered from the members' own records, and the series may have further members that aren't given here. A pair of members is compared in the methods that have both. The methods disagree on it if two put it in opposite orders, each by more than any stated margin, and it's otherwise too close to tell if one is within that margin. Signs are counted likewise. A percentage is null where the mean size is within the margin. Agreement between methods doesn't show that they're right.", "quantities": [{"quantity": "segregation energy, in eV: the guest's lowest form at the interface less its lowest in the bulk, so negative where it's bound", "methods_and_checks": ["r²SCAN+rVV10 relaxations, from a learned potential's search, with the other methods as single points on those structures, scaled to their own lattices. They're at 0 K, with one guest in a small periodic cell. In our tests on 6 cases at interfaces, twice the area moved the lowest segregation energy by 0.04 eV on average (8% of the mean size, and at most 0.11 eV), and the change in the work of separation by 0.07 eV on average (8% of the mean size, and at most 0.18 eV). Harder searches on other potentials found a form over 0.05 eV lower, in the bulk or at the interface, in none of 20 random cases, and on the faces in 4 of 20. None of those tests had a compound wire or SiO2. Too few measurements could be compared to pass or fail our segregation energies at interfaces. Against the only one, a loosely measured enthalpy at Al's interface with Al₂O₃, r²SCAN bound the guest too weakly, by 57% of the measured size."], "members": [{"member": "H", "r²SCAN+rVV10": -0.06, "rev-vdW-DF2": -0.1, "RPBE+D4": 0.02}, {"member": "C", "r²SCAN+rVV10": -0.23, "rev-vdW-DF2": -0.22, "RPBE+D4": -0.22}, {"member": "O", "note": "In rev-vdW-DF2, at the interface, there's no value. Another form or spin state lies over 0.05 eV below r²SCAN+rVV10's lowest there, in that method.", "r²SCAN+rVV10": -0.9, "RPBE+D4": -1.02}, {"member": "Mg", "r²SCAN+rVV10": -0.3, "rev-vdW-DF2": -0.26, "RPBE+D4": -0.51}, {"member": "Al", "r²SCAN+rVV10": 0.06, "rev-vdW-DF2": 0.07, "RPBE+D4": 0.04}, {"member": "S", "r²SCAN+rVV10": -1.03, "rev-vdW-DF2": -0.88, "RPBE+D4": -0.92}, {"member": "Cl", "r²SCAN+rVV10": -1.42, "rev-vdW-DF2": -1.29, "RPBE+D4": -1.44}, {"member": "Ti", "r²SCAN+rVV10": -0.61, "rev-vdW-DF2": -0.49, "RPBE+D4": -0.96}, {"member": "Mn", "r²SCAN+rVV10": -0.05, "rev-vdW-DF2": -0.05, "RPBE+D4": -0.09}, {"member": "Co", "r²SCAN+rVV10": -0.04, "rev-vdW-DF2": -0.32, "RPBE+D4": -0.58}, {"member": "Ru", "r²SCAN+rVV10": -0.47, "rev-vdW-DF2": -0.29, "RPBE+D4": -0.73}, {"member": "Ag", "r²SCAN+rVV10": -0.24, "rev-vdW-DF2": -0.23, "RPBE+D4": -0.31}, {"member": "Sn", "r²SCAN+rVV10": 0.05, "rev-vdW-DF2": -0.04, "RPBE+D4": 0.01}], "agreement": {"margin": 0.05, "all methods": {"on_each_member's_sign": {"agree": 8, "disagree": 0, "too_close_to_tell": 5}, "on_each_pair's_order": {"agree": 61, "disagree": 4, "too_close_to_tell": 13}}, "RPBE+D4 against r²SCAN+rVV10": {"on_each_member's_sign": {"agree": 8, "disagree": 0, "too_close_to_tell": 5}, "on_each_pair's_order": {"agree": 66, "disagree": 4, "too_close_to_tell": 8}, "mean_difference": -0.113, "mean_absolute_difference_as_percent_of_the_mean_size": 34.2, "mean_absolute_difference_in_changes_between_members_as_percent_of_their_mean_size": 39.1}, "rev-vdW-DF2 against r²SCAN+rVV10": {"on_each_member's_sign": {"agree": 9, "disagree": 0, "too_close_to_tell": 3}, "on_each_pair's_order": {"agree": 53, "disagree": 3, "too_close_to_tell": 10}, "mean_difference": 0.02, "mean_absolute_difference_as_percent_of_the_mean_size": 23.2, "mean_absolute_difference_in_changes_between_members_as_percent_of_their_mean_size": 27.7}}}, {"quantity": "change in the ideal work of separation, in eV for each guest, when the interface is parted into two free faces, with the guest on the face of the wire", "methods_and_checks": ["r²SCAN+rVV10 relaxations, from a learned potential's search, with the other methods as single points on those structures, scaled to their own lattices. They're at 0 K, with one guest in a small periodic cell. In our tests on 6 cases at interfaces, twice the area moved the lowest segregation energy by 0.04 eV on average (8% of the mean size, and at most 0.11 eV), and the change in the work of separation by 0.07 eV on average (8% of the mean size, and at most 0.18 eV). Harder searches on other potentials found a form over 0.05 eV lower, in the bulk or at the interface, in none of 20 random cases, and on the faces in 4 of 20. None of those tests had a compound wire or SiO2. This sort missed its lab check, of the sign of a guest's effect on adhesion. With the guest in the lowest form that counted on either face, r²SCAN (in some cases r²SCAN+rVV10) had the right sign in 12 of 13 cases where it lowers a measured adhesion, and in 6 of 11 where it raises one (3 of 11 before we found values on oxides' faces unsound, and stopped counting them). With the guest kept on the wire's face those were 9 of 13 and 9 of 11. Most of the measurements are loose, and a bare face can be far more reactive than a real one."], "members": [{"member": "H", "r²SCAN+rVV10": -0.71, "rev-vdW-DF2": -0.57, "RPBE+D4": -0.73}, {"member": "C", "r²SCAN+rVV10": -0.1, "rev-vdW-DF2": -0.04, "RPBE+D4": -0.11}, {"member": "O", "note": "In rev-vdW-DF2, at the interface, there's no value. Another form or spin state lies over 0.05 eV below r²SCAN+rVV10's lowest there, in that method. ", "r²SCAN+rVV10": -1.04, "RPBE+D4": -1.26}, {"member": "Al", "r²SCAN+rVV10": -0.28, "rev-vdW-DF2": -0.19, "RPBE+D4": -0.25}, {"member": "S", "r²SCAN+rVV10": -1.18, "rev-vdW-DF2": -0.97, "RPBE+D4": -1.01}, {"member": "Cl", "r²SCAN+rVV10": -2.44, "rev-vdW-DF2": -2.03, "RPBE+D4": -2.52}, {"member": "Ti", "r²SCAN+rVV10": 0.49, "rev-vdW-DF2": 0.4, "RPBE+D4": 0.78}, {"member": "Mn", "r²SCAN+rVV10": -0.09, "rev-vdW-DF2": 0.06, "RPBE+D4": -0.1}, {"member": "Ru", "r²SCAN+rVV10": 0.59, "rev-vdW-DF2": 0.42, "RPBE+D4": 0.83}, {"member": "Ag", "r²SCAN+rVV10": -0.35, "rev-vdW-DF2": -0.26, "RPBE+D4": -0.34}, {"member": "Sn", "r²SCAN+rVV10": -1.61, "rev-vdW-DF2": -1.31, "RPBE+D4": -1.56}], "agreement": {"margin": 0.05, "all methods": {"on_each_member's_sign": {"agree": 9, "disagree": 1, "too_close_to_tell": 1}, "on_each_pair's_order": {"agree": 52, "disagree": 1, "too_close_to_tell": 2}}, "RPBE+D4 against r²SCAN+rVV10": {"on_each_member's_sign": {"agree": 11, "disagree": 0}, "on_each_pair's_order": {"agree": 52, "disagree": 1, "too_close_to_tell": 2}, "mean_difference": 0.0409, "mean_absolute_difference_as_percent_of_the_mean_size": 12.7, "mean_absolute_difference_in_changes_between_members_as_percent_of_their_mean_size": 15.7}, "rev-vdW-DF2 against r²SCAN+rVV10": {"on_each_member's_sign": {"agree": 8, "disagree": 1, "too_close_to_tell": 1}, "on_each_pair's_order": {"agree": 43, "disagree": 0, "too_close_to_tell": 2}, "mean_difference": 0.119, "mean_absolute_difference_as_percent_of_the_mean_size": 21.8, "mean_absolute_difference_in_changes_between_members_as_percent_of_their_mean_size": 18.1}}}, {"quantity": "change in the ideal work of separation, in eV for each guest, when the interface is parted into two free faces, with the guest on the face of the other material", "methods_and_checks": ["r²SCAN+rVV10 relaxations, from a learned potential's search, with the other methods as single points on those structures, scaled to their own lattices. They're at 0 K, with one guest in a small periodic cell. In our tests on 6 cases at interfaces, twice the area moved the lowest segregation energy by 0.04 eV on average (8% of the mean size, and at most 0.11 eV), and the change in the work of separation by 0.07 eV on average (8% of the mean size, and at most 0.18 eV). Harder searches on other potentials found a form over 0.05 eV lower, in the bulk or at the interface, in none of 20 random cases, and on the faces in 4 of 20. None of those tests had a compound wire or SiO2. This sort missed its lab check, of the sign of a guest's effect on adhesion. With the guest in the lowest form that counted on either face, r²SCAN (in some cases r²SCAN+rVV10) had the right sign in 12 of 13 cases where it lowers a measured adhesion, and in 6 of 11 where it raises one (3 of 11 before we found values on oxides' faces unsound, and stopped counting them). With the guest kept on the wire's face those were 9 of 13 and 9 of 11. Most of the measurements are loose, and a bare face can be far more reactive than a real one."], "members": [{"member": "H", "r²SCAN+rVV10": 1.25, "rev-vdW-DF2": 1.25, "RPBE+D4": 1.13}, {"member": "C", "r²SCAN+rVV10": 3.02, "rev-vdW-DF2": 3.13, "RPBE+D4": 2.81}, {"member": "O", "note": "In rev-vdW-DF2, at the interface, there's no value. Another form or spin state lies over 0.05 eV below r²SCAN+rVV10's lowest there, in that method. ", "r²SCAN+rVV10": 0.31, "RPBE+D4": -0.22}, {"member": "Al", "r²SCAN+rVV10": 2.77, "rev-vdW-DF2": 2.3, "RPBE+D4": 2.63}, {"member": "S", "r²SCAN+rVV10": 1.53, "rev-vdW-DF2": 1.44, "RPBE+D4": 1.5}, {"member": "Cl", "r²SCAN+rVV10": 0.31, "rev-vdW-DF2": 0.32, "RPBE+D4": -0.14}, {"member": "Ti", "r²SCAN+rVV10": 3.01, "rev-vdW-DF2": 3.12, "RPBE+D4": 2.51}, {"member": "Mn", "r²SCAN+rVV10": 2.33, "rev-vdW-DF2": 2.54, "RPBE+D4": 2.05}, {"member": "Ru", "r²SCAN+rVV10": 3.3, "rev-vdW-DF2": 3.19, "RPBE+D4": 3.08}, {"member": "Ag", "r²SCAN+rVV10": 1.96, "rev-vdW-DF2": 1.81, "RPBE+D4": 1.73}, {"member": "Sn", "r²SCAN+rVV10": 1.79, "rev-vdW-DF2": 1.74, "RPBE+D4": 1.5}], "agreement": {"margin": 0.05, "all methods": {"on_each_member's_sign": {"agree": 9, "disagree": 2}, "on_each_pair's_order": {"agree": 50, "disagree": 2, "too_close_to_tell": 3}}, "RPBE+D4 against r²SCAN+rVV10": {"on_each_member's_sign": {"agree": 9, "disagree": 2}, "on_each_pair's_order": {"agree": 51, "disagree": 1, "too_close_to_tell": 3}, "mean_difference": -0.273, "mean_absolute_difference_as_percent_of_the_mean_size": 13.9, "mean_absolute_difference_in_changes_between_members_as_percent_of_their_mean_size": 15.2}, "rev-vdW-DF2 against r²SCAN+rVV10": {"on_each_member's_sign": {"agree": 10, "disagree": 0}, "on_each_pair's_order": {"agree": 43, "disagree": 1, "too_close_to_tell": 1}, "mean_difference": -0.043, "mean_absolute_difference_as_percent_of_the_mean_size": 6.2, "mean_absolute_difference_in_changes_between_members_as_percent_of_their_mean_size": 18.8}}}]}